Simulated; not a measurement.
{"formula": "Zr3Ge0.5As0.5", "space_group": "P4_2/n", "property": "random alloy", "of": {"alloy": "Zr3Ge1-xAsx", "x": 0.5}, "method": {"name": "r²SCAN on a special quasirandom cell of 64 atoms, at 0 K and without the entropy of mixing", "program": "The DFT code, and icet 4.0 for the arrangement", "known_error": "We have no test on such alloys, and in our tests on eight alloys of two metals, the mixing energy missed the measured or fitted one by 17 meV per atom on average, and by 48 in Cu–Au."}, "notes": ["Neither end member was found to have moments, and the cell was calculated without spin.", "The distances are means over each shared site's 9 nearest atoms."], "structure": {"origin_choice": 2, "cell": {"a": 11.061, "c": 5.476}, "sites": [["Zr", "8g", 0.0344, 0.569, 0.2416], ["Zr", "8g", 0.1106, 0.2235, 0.0316], ["Zr", "8g", 0.1437, 0.6679, 0.7147], [{"Ge": 0.5, "As": 0.5}, "8g", 0.0447, 0.2088, 0.5383]], "relaxed_in": "r²SCAN", "starting_structure": "one between the relaxed Zr3Ge and Zr3As, both begun in the structure of Zr3Ge, which is a calculated one from the Materials Project"}, "values": {"mixing_energy_meV_per_atom": -3.3, "interaction_parameter_eV_per_shared_site": -0.052, "formation_energy_eV_per_atom": -0.718, "density_g_per_cm3": 6.89, "volume_Å3_per_atom": 20.93, "volume_above_vegards_law_percent": 0.0, "mean_nearest_neighbour_distances_Å": {"Zr–Ge": 2.84, "Zr–As": 2.84}}, "ground_state": {"method": "r²SCAN", "program": "dft", "energy_above_hull_meV_per_atom": 1}, "notes_on_the_results": {"notes": ["Among measured and predicted phases the hull is of Zr3As (P4_2/n), Zr2Ge (I4/mcm) and Zr, and lies 4 meV per atom below the end members in this structure, from which the mixing energy is taken.", "The mixing energy takes the end members on the cell's own k-points, and would be −3.2 meV per atom with them on their usual meshes. In our tests on small cells of metals, the k-points left errors of up to 4 meV per atom in the mixing energy.", "The structure is the supercell's average, in Zr3Ge's symmetry, and the atoms lie up to 0.02 Å from its sites. A learned potential took the relaxation's first steps, and DFT finished it.", "The formation energy is relative to ω-Zr (lower in r²SCAN than its usual form), black As (not its usual form) and diamond Ge."]}, "run_times": {"this_property": ["The learned potential PET-MAD, first guess at the structure, which DFT may not use, 2 runs (32 atoms): 13 to 17 s each on 4 vCPUs.", "r²SCAN single point, 13 runs (32 atoms): from 66 s to 11 min (both of those: 72 k-points, spin-polarised, light settings) on 4 vCPUs, summing to 49 min.", "r²SCAN single point, 9 runs: from 12 s (32 atoms, 64 k-points, light settings) to 90 s (32 atoms, 72 k-points, spin-polarised, light settings) on 16 vCPUs, summing to 6.8 min.", "r²SCAN single point, 5 runs (32 atoms, 72 k-points, spin-polarised, light settings): 3 to 7 s each on one H100 GPU, summing to 23 s.", "r²SCAN relaxation (32 atoms, 72 k-points, 6 steps): 34 s on 16 vCPUs (AMD EPYC).", "r²SCAN single point with band energies (32 atoms, 72 k-points, bands at 71 k-points): 58 s on 16 vCPUs (Intel Xeon).", "r²SCAN single point (32 atoms, 12 k-points, spin-polarised): 1.9 min on 4 vCPUs (Intel Xeon).", "r²SCAN single point, 19 runs: from 13 s (32 atoms, 72 k-points, light settings) to 4.6 min (64 atoms, 72 k-points) on 16 vCPUs (Intel Xeon), summing to 21 min.", "r²SCAN relaxation, 2 runs: 48 s (32 atoms, 72 k-points, 6 steps) and 6.2 min (64 atoms, 36 k-points, 5 steps) on 16 vCPUs (Intel Xeon).", "r²SCAN single point with band energies (32 atoms, 72 k-points, bands at 71 k-points): 40 s on 16 vCPUs (Intel Xeon).", "The learned potential PET-MAD, relaxations of the shaken end members, with the choice of their supercell (64 atoms): 44 s on 4 vCPUs (AMD EPYC).", "icet and the learned potential PET-MAD, search for a special quasirandom structure, and its relaxation to start DFT from (64 atoms): 46 s on 4 vCPUs (AMD EPYC).", "Together these used 13 vCPU-hours and 23 s of an H100.", "Its runs, timed or not, include those on its pure end members."]}}